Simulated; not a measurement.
{"formula": "NaEuP4O12", "space_group": "P2_1/c", "property": "refractive index and optical absorption", "method": {"name": "r²SCAN by independent particles, moved to HSE06's gap, without excitons, local fields, phonons or spin–orbit coupling", "program": "dft", "known_error": "We have no test on magnets, and in our tests on 54 other crystals with direct gaps over 1.2 eV, it missed the refractive index measured below the gap by 3% on average."}, "notes": ["Spin–orbit coupling, which is left out, splits a partly filled f shell, and may change the gap and this spectrum markedly.", "The onsets share the error of HSE06's gap. We have no test on trivalent europium, whose empty 4f level may set the gap, and in our tests on three chalcogenides of divalent europium, whose gaps start from 4f levels, HSE06 was 1 to 1.5 eV narrower than the measured gap.", "The remaining notes are on the crystal's structure and ground state.", "r²SCAN puts Eu's filled 4f levels too high, which narrows the gap of a compound of divalent Eu or closes it, and its volume can be 5% too small. It also binds trivalent Eu too weakly, by about 0.6 eV for each Eu atom beyond its usual error, in our test against measurement.", "Beside the open 4f shell of trivalent Ce, Eu or Yb, the gap in r²SCAN usually opens at the 4f levels, and was 4 to 8 times too narrow in our tests on five oxides.", "r²SCAN can choose the wrong magnetic order, or give one to a crystal that really has none."], "caution": "Some of these results are doubtful; see the notes after them.", "structure": {"cell": {"a": 7.198, "b": 13.083, "c": 12.135, "beta": 125.73}, "sites": [["Na", "4e", 0.0628, 0.2216, 0.0633], ["Eu", "4e", 0.463, 0.2185, 0.9767], ["P", "4e", 0.0077, 0.6016, 0.2569], ["P", "4e", 0.1129, 0.6148, 0.7365], ["P", "4e", 0.3447, 0.6285, 0.1962], ["P", "4e", 0.4312, 0.09, 0.6993], ["O", "4e", 0.0728, 0.5131, 0.7907], ["O", "4e", 0.0974, 0.6258, 0.167], ["O", "4e", 0.095, 0.1468, 0.8976], ["O", "4e", 0.1928, 0.6082, 0.4056], ["O", "4e", 0.2002, 0.1659, 0.2946], ["O", "4e", 0.2152, 0.6893, 0.85], ["O", "4e", 0.2962, 0.5801, 0.7095], ["O", "4e", 0.3271, 0.7118, 0.1066], ["O", "4e", 0.3455, 0.162, 0.5837], ["O", "4e", 0.3521, 0.5221, 0.134], ["O", "4e", 0.3633, 0.1094, 0.7922], ["O", "4e", 0.4732, 0.1323, 0.1553]], "relaxed_in": "r²SCAN", "starting_structure": "a calculated one from the Materials Project"}, "values": {"refractive_index_at_long_wavelengths": 1.58, "electronic_permittivity": 2.5, "refractive_index_at_589_nm": 1.6, "refractive_index_at_589_nm_by_polarisation": {"along b": 1.58, "along a": 1.59, "perpendicular to the ab plane": 1.62}, "birefringence_at_long_wavelengths": 0.036, "birefringence_at_589_nm": 0.04, "abbe_number": 45, "onset_of_direct_absorption_at_1_per_μm_eV": 3.62, "onset_above_band_gap_eV": 0.02, "onset_of_direct_absorption_at_10_per_μm_eV": 4.51, "direct_absorption_at_589_nm_per_μm": 0, "efficiency_of_an_ideal_solar_cell_0.5_μm_thick_by_direct_absorption_percent": 0.8}, "ground_state": {"method": "r²SCAN", "program": "dft", "energy_above_hull_meV_per_atom": 0, "magnetic_order": "ferromagnetic", "kind_of_order_is_decided_in_this_method": false}, "notes_on_the_results": {"notes": ["Every transition is moved up by 2.76 eV, which makes the least direct gap 3.60 eV, as in HSE06. That is also its band gap.", "The transition across r²SCAN's least direct gap, at Γ, is forbidden or nearly so: its Kane energy 2|p|²/m is under 0.01 eV. No transition at that point up to 3.0 eV higher has a mean Kane energy of 1 eV.", "The polarisations' onsets lie close together: their spread, from where one reaches 1 per μm to where all do, is 0.03 eV.", "Up to 11 eV, the mean ε₂, smoothed by 0.1 eV, has a peak of 0.56 at 4.5 eV.", "The shift exceeds the gap that it corrects, so the strength of the absorption near the edge is uncertain. Where that absorption is strong, the index is uncertain too, even at long wavelengths. In a magnet one shift for all transitions is crude, and those within an ion's own shell, which colour many such crystals, are missing. r²SCAN misplaces the f levels of Eu, so the transitions from or to them are unreliable.", "The remaining notes are on the crystal's structure and ground state.", "Its Eu has a moment of about 6 μB, which marks it as trivalent, or nearly so. The real trivalent ion has no moment in its ground state, since its orbital moment, which is left out here, cancels its spin. r²SCAN also puts its one empty majority-spin 4f level at or just above the Fermi level, which closes any real gap or makes it far too narrow.", "The magnetic order is undecided, since the lowest states are too close to rank with confidence."]}, "run_times": {"this_property": ["HSE06 single point with band energies (72 atoms, 6 k-points, bands at 6 k-points, spin-polarised): 2.2 min on 32 vCPUs (AMD EPYC).", "r²SCAN single point with independent-particle optics (72 atoms, 54 k-points, 499 bands, k·p interpolation between the k-points, spin-polarised): 6.4 min on 16 vCPUs (AMD EPYC).", "r²SCAN single point with independent-particle optics (72 atoms, 54 k-points, 1 k-point for the optics, 138 empty bands, spin-polarised): 8.3 min on 16 vCPUs (AMD EPYC).", "Together these used 5.1 vCPU-hours."]}}